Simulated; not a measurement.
{"formula": "LaMgAl11O19", "space_group": "P6_3mc", "property": "band gap under pressure", "method": {"name": "r²SCAN, from cells of slightly less and more volume with the shape and atoms relaxed, at 0 K", "program": "dft", "known_error": "In our tests of r²SCAN on nine mostly stiff crystals without moments, the gap's dE/d ln V was on average 1.0 eV from the measured one and its dE/dP 7 meV per GPa, though a soft crystal's error per GPa can be many times that."}, "notes": ["The remaining notes are on the crystal's structure and ground state.", "The gap in r²SCAN is typically 20 to 30% too narrow, by our tests."], "values": {"gap_slope_with_pressure_meV_per_GPa": 27.3, "gap_slope_with_log_volume_eV": -5.56, "least_direct_gap_slope_with_log_volume_eV": -5.94, "hydrostatic_bulk_modulus_GPa": 204}, "structure": {"cell": {"a": 5.587, "c": 22.082}, "sites": [["La", "2b", "1/3", "2/3", 0.0005], ["Mg", "2b", "1/3", "2/3", 0.2759], ["Al", "2a", 0, 0, 0.252], ["Al", "2a", 0, 0, 0.4859], ["Al", "2b", "1/3", "2/3", 0.4374], ["Al", "2b", "1/3", "2/3", 0.5585], ["Al", "2b", "1/3", "2/3", 0.7233], ["Al", "6c", 0.1668, 0.8332, 0.8561], ["Al", "6c", 0.1685, 0.8315, 0.1411], ["O", "2a", 0, 0, 0.1037], ["O", "2a", 0, 0, 0.4026], ["O", "2b", "1/3", "2/3", 0.1871], ["O", "2b", "1/3", "2/3", 0.8051], ["O", "6c", 0.148, 0.852, 0.3054], ["O", "6c", 0.1566, 0.8434, 0.6983], ["O", "6c", 0.1805, 0.8195, 0.4981], ["O", "6c", 0.4935, 0.5065, 0.9002], ["O", "6c", 0.4963, 0.5037, 0.0972]], "relaxed_in": "r²SCAN", "starting_structure": "a calculated one from the Materials Project"}, "ground_state": {"method": "r²SCAN", "program": "dft", "energy_above_hull_meV_per_atom": 0, "band_gap_eV": 4.97, "magnetic_order": "none"}, "notes_on_the_results": {"notes": ["With 2% less and more volume (steps of 0.02 in ln V), and the shape and atoms relaxed, the pressure changes by +4.23 and −3.91 GPa, which is a bulk modulus of 204 GPa. Each 1% of volume changes a by 0.28% and c by 0.45%.", "The r²SCAN gap changes by +110 meV when squeezed and by −113 meV when stretched, so dE/d ln V is −5.56 eV and dE/dP is 27.3 meV per GPa.", "The least direct gap changes by +115 meV when squeezed and by −123 meV when stretched, so its dE/d ln V is −5.94 eV and its dE/dP is 29.2 meV per GPa."]}, "run_times": {"this_property": ["r²SCAN relaxation in a fixed cell, 5 runs (64 atoms, 98 k-points): from 35 s (3 steps) to 78 s (6 steps) on 16 vCPUs (AMD EPYC), summing to 4.4 min.", "r²SCAN single point with band energies, 3 runs (64 atoms): from 18 s (16 k-points, bands at 20 k-points) to 23 s (32 k-points, bands at 20 k-points) on 16 vCPUs (AMD EPYC), summing to 59 s.", "Together these used 87 vCPU-minutes."]}}